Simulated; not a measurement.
{"formula": "BaS", "space_group": "Pm-3m", "property": "surface energy and band edges", "of": {"face": "(1 1 0)", "termination": "BaS, with BaS at 2.70 Å beneath it as cut"}, "method": {"name": "r²SCAN+rVV10 on a slab, with HSE06 for the band edges that are marked so", "program": "dft", "known_error": "In our tests on ten faces, ionisation energies were on average 0.4 eV off in HSE06 and 0.8 in r²SCAN, and up to 1.1 and 1.7 too low (MgO), and seven faces' affinities 0.3 and 0.4 eV off on average, and up to 0.9 and 1.2; the surface energy is untested."}, "notes": ["The band edges are the crystal's own, and leave out the face's states in the gap.", "The cut breaks 19.5 Ba–S (3.30 Å) bonds per nm², for the two new faces together.", "The slab is bare and stoichiometric. A learned potential (PET-OMat) chose its cut and starting positions, from which r²SCAN+rVV10 relaxed it, with its middle held. A reconstruction may have been missed.", "The remaining notes are on the crystal's structure and ground state.", "The gap in r²SCAN+rVV10 is typically 20 to 30% too narrow, by our tests."], "structure": {"cell": {"a": 3.811}, "sites": [["Ba", "1a", 0, 0, 0], ["S", "1b", 0.5, 0.5, 0.5]], "relaxed_in": "r²SCAN+rVV10", "starting_structure": "a calculated one from the Materials Cloud three-dimensional crystals database, as copied in the data set Massive Atomic Diversity", "slab": {"atoms": 16, "thickness_A": 21.6, "surface_cell": {"a": 3.81, "b": 5.39, "gamma": 90.0}}}, "values": {"surface_energy_J_per_m2": 0.7, "ionisation_energy_eV": 4.22, "electron_affinity_eV": 2.36, "ionisation_energy_hse06_eV": 4.5, "electron_affinity_hse06_eV": 2.07, "gap_at_face_eV": 1.36, "filled_surface_states_above_valence_top_eV": 0.5, "tensile_surface_stress_averaged_over_directions_N_per_m": 1.0, "outer_atoms_move_out_from_slab_middle_A": {"S": -0.03, "Ba": -0.07}}, "measured": ["Measured on BaS (cubic, Fm-3m): electron affinity 0.84 eV (800 K).", "Measured on BaS (cubic, Fm-3m): ionisation energy 4.9 eV (298 K, photoelectric threshold)."], "ground_state": {"method": "r²SCAN+rVV10", "program": "dft", "energy_above_hull_meV_per_atom": 158, "magnetic_order": "none"}, "notes_on_the_results": {"notes": ["The remaining notes are on the crystal's structure and ground state.", "The crystal lies 158 meV per atom above another structure of this formula, a measured one (COD 9008600) in space group Fm-3m."]}, "run_times": {"this_property": ["The learned potential PET-OMat, first guess at the structure, which DFT may not use (2 atoms): 7 s on 4 vCPUs (Intel Xeon).", "The learned potential PET-OMat, screening and relaxations of candidate slabs, 3 runs (at most 128 atoms): from 22 s (1 face) to 2.4 min (8 faces) on 16 vCPUs, summing to 3.1 min.", "r²SCAN+rVV10 relaxation in a fixed cell (20 atoms, 9 k-points, cell with vacuum, 6 steps): 4 s on one H100 GPU.", "r²SCAN+rVV10 relaxation in a fixed cell (40 atoms, 6 k-points, cell with vacuum, 7 steps): 30 s on 16 vCPUs (Intel Xeon).", "r²SCAN+rVV10 single point (20 atoms, 16 k-points, cell with vacuum): 6 s on 16 vCPUs (AMD EPYC).", "r²SCAN+rVV10 single point, 4 runs: from 4 s (2 atoms, 256 k-points) to 83 s (40 atoms, 8 k-points, cell with vacuum) on 4 vCPUs, summing to 98 s.", "r²SCAN+rVV10 relaxation in a fixed cell, 4 runs (cell with vacuum): from 9 s (16 atoms, 15 k-points, 2 steps) to 44 s (56 atoms, 6 k-points, 6 steps) on 16 vCPUs, summing to 93 s.", "r²SCAN+rVV10 relaxation in a fixed cell, 2 runs (cell with vacuum): 15 s (12 atoms, 15 k-points, 4 steps) and 28 s (16 atoms, 9 k-points, 6 steps) on 4 vCPUs (Intel Xeon).", "r²SCAN+rVV10 single point, 3 runs (cell with vacuum): from 13 s (40 atoms, 4 k-points) to 40 s (56 atoms, 8 k-points) on 16 vCPUs, summing to 78 s.", "r²SCAN+rVV10 single point, 7 runs: from 6 s (4 atoms, 112 k-points) to 33 s (24 atoms, 16 k-points, cell with vacuum) on 4 vCPUs (Intel Xeon), summing to 2.4 min.", "r²SCAN+rVV10 single point with band energies, 4 runs (cell with vacuum): from 16 s (16 atoms, 24 k-points, bands at 33 k-points) to 57 s (56 atoms, 8 k-points, bands at 14 k-points) on 16 vCPUs (AMD EPYC), summing to 2.0 min.", "r²SCAN+rVV10 single point with band energies, 2 runs (2 atoms, bands at 1 k-point): 4 s (256 k-points) and 5 s (128 k-points) on 4 vCPUs (Intel Xeon).", "HSE06 single point (2 atoms, 256 k-points): 4 s on 16 vCPUs (Intel Xeon).", "HSE06 single point, 3 runs (cell with vacuum): from 16 s (12 atoms, 12 k-points) to 63 s (40 atoms, 4 k-points) on 16 vCPUs (AMD EPYC), summing to 1.7 min.", "Together these used 3.1 vCPU-hours and 4 s of an H100.", "These runs were for 4 cuts of its faces together."]}}